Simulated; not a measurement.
{"formula": "SrPt4Ga2Al", "space_group": "R-3m", "property": "Bader charges", "method": {"name": "r²SCAN, with Bader's analysis of the density", "program": "our DFT code", "known_error": "In our tests on over 100 crystals, our DFT code's and VASP's mean charges of an element differed by 0.01 e in the median, and by about 0.3 e at most, in perchlorates, where our DFT code's match a calculation with all the electrons."}, "notes": ["Sites are numbered by element in the order of the structure's list, and are given only where an element's atoms differ by 0.05 e or more.", "A Bader charge is not an oxidation state: in a salt it's usually smaller, and in an alloy it also counts how the atoms share the space.", "Our own script averages the atoms' charges, and gives any maximum of the density on a bond between two like atoms of a non-metal or metalloid to those atoms.", "Electrons between the atoms, as in an electride, count as an atom's unless the density has a maximum there.", "The values leave out spin–orbit coupling."], "structure": {"cell": {"a": 4.283, "c": 27.514}, "sites": [["Sr", "3a", 0, 0, 0], ["Pt", "6c", 0, 0, 0.1387], ["Pt", "6c", 0, 0, 0.4114], ["Ga", "6c", 0, 0, 0.2435], ["Al", "3b", 0, 0, 0.5]], "relaxed_in": "r²SCAN", "starting_structure": "a calculated one from the Alexandria database"}, "values": {"mean_charges_e": {"Sr": 1.43, "Pt": -1.26, "Ga": 0.69, "Al": 2.24}, "charges_of_unlike_sites_e": {"Pt1": -1.1, "Pt2": -1.43}, "mean_basin_volumes_Å3": {"Sr": 19.0, "Pt": 23.7, "Ga": 13.7, "Al": 4.4}}, "ground_state": {"method": "r²SCAN", "program": "our DFT code", "energy_above_hull_meV_per_atom": 117, "magnetic_order": "none"}, "run_times": {"this_property": ["Our DFT code, r²SCAN single point with Bader charges (8 atoms, 722 k-points): 48 s on 4 vCPUs (Intel Xeon)."]}}